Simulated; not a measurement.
{"formula": "Mg3Pd12Te", "space_group": "P4/mmm", "property": "optical response and colour of a metal", "method": {"name": "r²SCAN", "program": "dft", "known_error": "In our tests on 21 metals, its reflectance near 633 nm missed the measured one by 4 percentage points in the median, but by 19 to 28 in copper, TiN and AuAl₂, and in an earlier test by 38 in VN."}, "notes": ["The spectrum is that of independent particles, without local fields or spin–orbit coupling. The free electrons' damping isn't calculated, but taken as 0.1 eV. The transitions between bands are smeared by 0.1 eV, and their lifetimes, which would smooth peaks and dips, are left out.", "A reflectance is a flat surface's at normal incidence, and the colour is that of its mirror reflection in daylight. They and ε are means over polarisations. The film is free-standing and has that mean ε, and the sunlight is AM1.5G. The sphere is far smaller than the wavelength, and a value for a range is a mean over photon energy.", "The lowest plasmon is taken as the first energy at which ε₁ rises through zero with an ε₂ under 2, or under 5 if that zero is sharp."], "structure": {"cell": {"a": 3.961, "c": 15.845}, "sites": [["Mg", "1a", 0, 0, 0], ["Mg", "2g", 0, 0, 0.244], ["Pd", "1c", 0.5, 0.5, 0], ["Pd", "1d", 0.5, 0.5, 0.5], ["Pd", "2h", 0.5, 0.5, 0.2461], ["Pd", "4i", 0, 0.5, 0.1224], ["Pd", "4i", 0, 0.5, 0.3697], ["Te", "1b", 0, 0, 0.5]], "relaxed_in": "r²SCAN", "starting_structure": "a calculated one from the Alexandria database"}, "values": {"unscreened_plasma_energy_of_free_electrons_eV": 3.55, "least_unscreened_plasma_energy_over_polarisations_eV": 3.24, "polarisation_of_plasmon_and_onset": "across c", "lowest_plasmon_eV": null, "interband_onset_eV": null, "reflectance_percent": {"450 nm": 60, "550 nm": 61, "633 nm": 59, "650 nm": 59}, "permittivity_at_633_nm": {"ε1": -4.8, "ε2": 21}, "interband_ε2": {"0.5 eV": 94, "0.75 eV": 60, "1 eV": 39, "1.25 eV": 32, "1.5 eV": 28, "2 eV": 21, "3 eV": 11, "5 eV": 4.9}, "plasmonic_quality_−ε1/ε2_at_633_nm": 0.23, "colour_CIELAB": {"L*": 82, "a*": 0, "b*": 0, "C*": 0}, "sunlight_absorbed_by_an_opaque_piece_percent": 35, "daylight_through_a_10_nm_film_percent": 22, "width_of_hyperbolic_range_eV": 0.0, "absorption_of_a_small_sphere_in_water_um2_per_um3": {"400 to 700 nm": 16, "700 to 1350 nm": 4.7}, "mean_interband_ε2_from_800_to_2500_nm": 47}, "ground_state": {"method": "r²SCAN", "program": "dft", "energy_above_hull_meV_per_atom": 43, "magnetic_order": "none"}, "notes_on_the_results": {"notes": ["The free electrons' plasma energy is 3.55 eV (3.7 across c and 3.2 along c). The plasmon is given for light polarised across c, where the crystal conducts best. That polarisation's ε₁ first rises through zero at 6.74 eV, but with an ε₂ of 3.2 that is too damped to count as a plasmon. With such a loss a zero counts only if its width is under a fifth of its energy, and this one's width is more than that energy. That polarisation has no plasmon up to 24 eV.", "For light polarised across c, the ε₂ of the transitions between bands is already over 1 at 0.3 eV, the lowest energy that is looked at, so no onset is given.", "The absorption of a small sphere of it in water has no strong, clear peak between 0.5 and 5 eV, but rises to 102 μm² per μm³ by 5 eV. The sphere's plasmon needs ε₁ near −3.5 and a small ε₂.", "From 6.74 eV to 7.11 eV, ε₁ is negative for one polarisation and positive for another. But to count as hyperbolic it has to be larger in size than ε₂ in both, and no such range is 0.05 eV wide. Within that stretch it comes nearest at 7.04 eV, where ε is 0.11 + 3.2i across c and −0.12 + 2.8i along c."]}, "run_times": {"this_property": ["r²SCAN single point with independent-particle optics (16 atoms, 256 k-points, 128-point k-mesh for the optics, 268 bands, k·p interpolation between the k-points): 5.6 min on 4 vCPUs (Intel Xeon)."]}}